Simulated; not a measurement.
{"formula": "C13H10NO2P", "space_group": "C2", "property": "electric field gradients and quadrupole couplings", "method": {"name": "r²SCAN+rVV10", "program": "dft", "known_error": "In our tests on 74 crystals, 83 quadrupole couplings of various elements lay typically 10% from the measured ones, and within 25% four times in five, though small ones can be far off."}, "notes": ["The gradients are for atoms at rest. Vzz is the tensor's principal value of largest size. A coupling is the size of eQVzz/h, for the isotope's tabulated quadrupole moment Q (Stone, IAEA, INDC(NDS)-0833, 2021). A site's number counts its element's sites in the structure's order.", "Our tests had no ²H, and no ¹⁴N in a molecule. Where water or a CH₃, NH₃ or NH₄ group turns, a measured coupling is an average, and can be far smaller.", "The remaining notes are on the crystal's structure and ground state.", "In a crystal of molecules, the gap in r²SCAN+rVV10 was typically 35 to 45% narrower than by G₀W₀ in our tests."], "structure": {"cell": {"a": 16.283, "b": 8.394, "c": 8.261, "beta": 96.28}, "sites": [["C", "4c", 0.0054, 0, 0.2801], ["C", "4c", 0.0378, 0.2761, 0.7363], ["C", "4c", 0.0563, 0.1145, 0.7526], ["C", "4c", 0.0435, 0.3198, 0.3099], ["C", "4c", 0.0742, 0.4852, 0.3387], ["C", "4c", 0.0872, 0.0442, 0.3254], ["C", "4c", 0.1056, 0.205, 0.3383], ["C", "4c", 0.1216, 0.7049, 0.9136], ["C", "4c", 0.1586, 0.7591, 0.063], ["C", "4c", 0.1622, 0.7197, 0.7746], ["C", "4c", 0.2222, 0.3424, 0.0621], ["C", "4c", 0.2367, 0.8285, 0.0753], ["C", "4c", 0.2407, 0.7885, 0.787], ["H", "4c", 0.01, 0.8747, 0.7275], ["H", "4c", 0.0853, 0.3668, 0.7567], ["H", "4c", 0.0605, 0.6523, 0.9028], ["H", "4c", 0.1194, 0.077, 0.7885], ["H", "4c", 0.1345, 0.9542, 0.3524], ["H", "4c", 0.1262, 0.7471, 0.1701], ["H", "4c", 0.1323, 0.6802, 0.6577], ["H", "4c", 0.1612, 0.3959, 0.0527], ["H", "4c", 0.1901, 0.5885, 0.4064], ["H", "4c", 0.2352, 0.3699, 0.8073], ["P", "4c", 0.203, 0.3023, 0.3871], ["O", "4c", 0.0326, 0.6061, 0.3252], ["O", "4c", 0.2459, 0.7598, 0.4583], ["N", "4c", 0.1584, 0.4829, 0.3835]], "relaxed_in": "r²SCAN+rVV10", "starting_structure": "a measured one from the Crystallography Open Database"}, "values": {"sites": {"C1": {"Vzz_1e21_V_per_m2": 3.61, "asymmetry": 0.12}, "C2": {"Vzz_1e21_V_per_m2": 3.12, "asymmetry": 0.11}, "C3": {"Vzz_1e21_V_per_m2": 3.35, "asymmetry": 0.05}, "C4": {"Vzz_1e21_V_per_m2": 2.36, "asymmetry": 0.45}, "C5": {"Vzz_1e21_V_per_m2": 3.53, "asymmetry": 0.63}, "C6": {"Vzz_1e21_V_per_m2": 3.26, "asymmetry": 0.13}, "C7": {"Vzz_1e21_V_per_m2": 2.32, "asymmetry": 0.43}, "C8": {"Vzz_1e21_V_per_m2": 3.12, "asymmetry": 0.09}, "C9": {"Vzz_1e21_V_per_m2": 3.59, "asymmetry": 0.02}, "C10": {"Vzz_1e21_V_per_m2": 3.26, "asymmetry": 0.14}, "C11": {"Vzz_1e21_V_per_m2": 3.08, "asymmetry": 0.16}, "C12": {"Vzz_1e21_V_per_m2": 3.22, "asymmetry": 0.03}, "C13": {"Vzz_1e21_V_per_m2": 1.99, "asymmetry": 0.61}, "H1": {"Vzz_1e21_V_per_m2": 2.83, "asymmetry": 0.05, "isotope": "2H", "quadrupole_coupling_size_MHz": 0.196, "highest_NQR_line_MHz": 0.149}, "H2": {"Vzz_1e21_V_per_m2": 2.87, "asymmetry": 0.04, "isotope": "2H", "quadrupole_coupling_size_MHz": 0.198, "highest_NQR_line_MHz": 0.151}, "H3": {"Vzz_1e21_V_per_m2": 2.85, "asymmetry": 0.04, "isotope": "2H", "quadrupole_coupling_size_MHz": 0.197, "highest_NQR_line_MHz": 0.149}, "H4": {"Vzz_1e21_V_per_m2": 2.84, "asymmetry": 0.05, "isotope": "2H", "quadrupole_coupling_size_MHz": 0.196, "highest_NQR_line_MHz": 0.15}, "H5": {"Vzz_1e21_V_per_m2": 2.76, "asymmetry": 0.06, "isotope": "2H", "quadrupole_coupling_size_MHz": 0.191, "highest_NQR_line_MHz": 0.146}, "H6": {"Vzz_1e21_V_per_m2": 2.81, "asymmetry": 0.04, "isotope": "2H", "quadrupole_coupling_size_MHz": 0.194, "highest_NQR_line_MHz": 0.148}, "H7": {"Vzz_1e21_V_per_m2": 2.82, "asymmetry": 0.04, "isotope": "2H", "quadrupole_coupling_size_MHz": 0.195, "highest_NQR_line_MHz": 0.149}, "H8": {"Vzz_1e21_V_per_m2": 2.86, "asymmetry": 0.08, "isotope": "2H", "quadrupole_coupling_size_MHz": 0.198, "highest_NQR_line_MHz": 0.152}, "H9": {"Vzz_1e21_V_per_m2": 2.69, "asymmetry": 0.17, "isotope": "2H", "quadrupole_coupling_size_MHz": 0.186, "highest_NQR_line_MHz": 0.147}, "H10": {"Vzz_1e21_V_per_m2": 2.85, "asymmetry": 0.06, "isotope": "2H", "quadrupole_coupling_size_MHz": 0.197, "highest_NQR_line_MHz": 0.151}, "P": {"Vzz_1e21_V_per_m2": 4.85, "asymmetry": 0.13}, "O1": {"Vzz_1e21_V_per_m2": -15.1, "asymmetry": 0.07, "isotope": "17O", "quadrupole_coupling_size_MHz": 9.32, "highest_NQR_line_MHz": 2.79}, "O2": {"Vzz_1e21_V_per_m2": 8.03, "asymmetry": 0.4, "isotope": "17O", "quadrupole_coupling_size_MHz": 4.97, "highest_NQR_line_MHz": 1.45}, "N": {"Vzz_1e21_V_per_m2": -6.15, "asymmetry": 0.36, "Vzz_axis": "at 88° to the line to its nearest atom, an H", "isotope": "14N", "quadrupole_coupling_size_MHz": 3.04, "highest_NQR_line_MHz": 2.55}}}, "ground_state": {"method": "r²SCAN+rVV10", "program": "dft", "energy_above_hull_meV_per_atom": 202, "magnetic_order": "none"}, "notes_on_the_results": {"notes": ["By Löwdin's projections, N's p orbital along the axis of Vzz holds 1.64 electrons, and the two across it 1.31 each on average. These counts move charge from anions to cations, so they compare only between sites with like neighbours, and to about 0.03 electron. In our tests such counts followed large changes of a gradient, but not always those of about 10%."]}, "run_times": {"this_property": ["r²SCAN+rVV10 single point with electric field gradients (54 atoms, 80 k-points): 28 s on 16 vCPUs (AMD EPYC).", "r²SCAN+rVV10 single point (54 atoms, 80 k-points): 31 s on 16 vCPUs (AMD EPYC).", "Together these used 16 vCPU-minutes."]}}